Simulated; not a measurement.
{"formula": "Na2CdGe2S6", "space_group": "Cc", "property": "relaxed structure and formation energy", "method": {"name": "r²SCAN", "program": "dft", "known_error": "On compounds other than oxides and halides in our tests, it missed measured formation enthalpies by 0.06 eV per atom and volumes by 1.6% on average. Its competing phases and elements may have used any of our builds. Put on one zero, their energies agreed within 0.13 meV per atom in nine of ten, but about one magnetic run in fifty ended in another state."}, "notes": ["A learned potential took the relaxation's first steps, and DFT finished it. No distortion of lower symmetry was looked for, except any that an order of spins or orbitals brings, so the crystal may be unstable against one.", "The hull is built from a list of measured and predicted phases of these elements, in the same method. Most of those were relaxed by a learned potential and then loosely by DFT, which in a few left the potential's cell as it was.", "A label such as Na1 counts that element's sites, in the structure's order.", "The formation energy is relative to bcc Na, hcp Cd, diamond Ge and orthorhombic S₈.", "Our list of phases has no other structure of this formula, so none was compared.", "The gap in r²SCAN is typically 20 to 30% too narrow, by our tests."], "structure": {"cell": {"a": 7.338, "b": 12.692, "c": 11.657, "beta": 98.74}, "sites": [["Na", "4a", 0, 0.0091, 0], ["Na", "4a", 0.109, 0.3001, 0.6366], ["Cd", "4a", 0.1693, 0.2503, 0.2895], ["Ge", "4a", 0.0419, 0.6385, 0.512], ["Ge", "4a", 0.3565, 0.0234, 0.7637], ["S", "4a", 0.0962, 0.0553, 0.2746], ["S", "4a", 0.1125, 0.4327, 0.8468], ["S", "4a", 0.304, 0.3417, 0.1265], ["S", "4a", 0.3497, 0.1864, 0.8159], ["S", "4a", 0.3707, 0.2804, 0.485], ["S", "4a", 0.3908, -0.0012, 0.575]], "relaxed_in": "r²SCAN", "before_relaxation": {"source": "a measured one from the Crystallography Open Database", "space_group": "Cc", "cell": {"a": 7.312, "b": 12.672, "c": 11.528, "beta": 98.87}, "sites": [["Na", "4a", 0, 0.0115, 0], ["Na", "4a", 0.1003, 0.3, 0.6318], ["Cd", "4a", 0.1667, 0.2487, 0.2923], ["Ge", "4a", 0.0409, 0.6372, 0.5148], ["Ge", "4a", 0.3569, 0.0246, 0.7662], ["S", "4a", 0.0958, 0.0547, 0.2756], ["S", "4a", 0.1126, 0.4341, 0.8487], ["S", "4a", 0.3017, 0.3436, 0.1314], ["S", "4a", 0.3496, 0.1869, 0.8219], ["S", "4a", 0.3713, 0.2794, 0.4874], ["S", "4a", 0.3872, 0.0006, 0.5772]]}}, "values": {"formation_energy_eV_per_atom": -0.817, "energy_above_hull_meV_per_atom": 0, "cohesive_energy_eV_per_atom": 3.43, "band_gap_eV": 2.8, "gap_is_direct": true, "least_direct_gap_eV": 2.8, "density_g_per_cm3": 3.07, "volume_Å3_per_atom": 24.39, "magnetic_order": "none", "dimensions_of_bonding": 3, "is_polar": true, "nearest_neighbours_Å": {"Ge–S": 2.16, "Cd–S": 2.53, "Na–S": 2.81}, "neighbours": {"Na1": "6 S at 2.83 to 3.27 Å", "Na2": "5 S at 2.81 to 3.02 Å", "Cd": "4 S (1 at 2.53, 1 at 2.54 and 2 at 2.55 Å) [CdS₄ tetrahedron, angles 97 to 120°]", "Ge1 and Ge2": "4 S at 2.16 to 2.29 Å [GeS₄ tetrahedron, angles 98 to 115°]", "S1 and S3": "1 Ge at 2.18 Å, 1 Cd at 2.53 to 2.55 Å (Ge–S–Cd 96 to 106°) and 2 Na at 2.86 to 3.23 Å", "S2 and S6": "2 Ge at 2.26 to 2.29 Å (106 to 110° apart) and 2 Na at 2.87 to 3.27 Å", "S4": "1 Ge at 2.16 Å, 1 Cd at 2.54 Å (Ge–S–Cd 102°) and 1 Na at 2.91 Å", "S5": "1 Ge at 2.19 Å, 1 Cd at 2.55 Å and 2 Na at 2.81 and 2.83 Å"}, "shortest_distances_of_other_pairs_Å": {"Cd–Ge": 3.52, "Ge–Ge": 3.64, "Na–Ge": 3.74, "Na–Cd": 3.97}, "lowest_mixture_of_other_formulas": [{"formula": "Na2Ge2S5", "space_group": "Pna2_1", "share_of_atoms": 0.818, "formation_energy_eV_per_atom": -0.816, "structure_is_by_analogy": true}, {"formula": "CdS", "space_group": "P6_3mc", "share_of_atoms": 0.182, "formation_energy_eV_per_atom": -0.81, "structure_is_from": "the Materials Project"}], "energy_above_that_mixture_meV_per_atom": -3}, "measured": ["Measured at an unlisted temperature: a = 7.312 Å, b = 12.672 Å, c = 11.528 Å and β = 98.87° (Li et al., Dalton Transactions, 2017; COD 7041835). The relaxed volume is 1.7% larger. In the measured cell, the relaxed fractional coordinates put every atom within 0.09 Å of its measured place.", "Measured: density 3.128 g/cm³ (monoclinic, calculated from X-ray cell).", "Measured: density 3.121 g/cm³ (monoclinic, calculated from X-ray cell).", "Measured: volume 23.99 Å³/atom (296 K, diffraction)."], "notes_on_the_results": {"notes": ["Through its 6 S, Na1 shares edges with 2 Ge, and corners with 6 Na (Na–S–Na 92 to 142°), 4 Cd and 4 Ge. Through its 5 S, Na2 shares an edge with 1 Ge, and corners with 4 Na (Na–S–Na 92 to 121°), 3 Cd and 5 Ge. Through its 4 S, Cd shares corners with 7 Na and 4 Ge. Through its 4 S, Ge1 shares an edge with 1 Na, and corners with 6 Na, 2 Cd and 2 Ge (Ge–S–Ge 106 to 110°). Through its 4 S, Ge2 shares edges with 2 Na, and corners with 3 Na, 2 Cd and 2 Ge (Ge–S–Ge 106 to 110°).", "The Na₂Ge₂S₅ in the mixture lies 7 meV per atom below a measured form, which is in space group Cmcm (COD 1538474).", "The relaxed crystal is itself among the listed phases, one from the Materials Project, and the Materials Project or the COD lists a sample in its space group.", "No moments survive from a start with parallel spins.", "The band gap is direct, at Γ."]}, "run_times": {"relaxation_and_ground_state": ["The learned potential PET-MAD, first guess at the structure, which DFT may not use (22 atoms): 12 s on 4 vCPUs (AMD EPYC).", "r²SCAN single point, 2 runs (22 atoms): 15 s (24 k-points, spin-polarised) and 25 s (75 k-points) on 16 vCPUs.", "r²SCAN relaxation (22 atoms, 24 k-points, 5 steps): 24 s on 16 vCPUs (Intel Xeon).", "r²SCAN single point with band energies (22 atoms, 18 k-points, bands at 53 k-points): 28 s on 16 vCPUs (AMD EPYC).", "r²SCAN single point with band energies (22 atoms, 18 k-points, bands at 5 k-points): 13 s on 4 vCPUs (AMD EPYC).", "Together these used 26 vCPU-minutes."]}}